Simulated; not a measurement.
{"formula": "RhAg7", "space_group": "Fm-3m", "property": "optical response and colour of a metal", "method": {"name": "r²SCAN", "program": "dft", "known_error": "In our tests on 21 metals, its reflectance near 633 nm missed the measured one by 4 percentage points in the median, but by 19 to 28 in copper, TiN and AuAl₂, and in an earlier test by 38 in VN."}, "notes": ["The spectrum is that of independent particles, without local fields or spin–orbit coupling. The free electrons' damping isn't calculated, but taken as 0.1 eV. The transitions between bands are smeared by 0.1 eV, and their lifetimes, which would smooth peaks and dips, are left out.", "A reflectance is a flat surface's at normal incidence, and the colour is that of its mirror reflection in daylight. They and ε are means over polarisations. The film is free-standing and has that mean ε, and the sunlight is AM1.5G. The sphere is far smaller than the wavelength, and a value for a range is a mean over photon energy.", "r²SCAN puts the filled d bands of Ag too high, so any transitions from them begin too low, in a true metal by some tenths of an eV.", "The lowest plasmon is taken as the first energy at which ε₁ rises through zero with an ε₂ under 2, or under 5 if that zero is sharp."], "structure": {"cell": {"a": 8.123}, "sites": [["Rh", "4a", 0, 0, 0], ["Ag", "4b", 0.5, 0.5, 0.5], ["Ag", "24d", 0, 0.25, 0.25]], "relaxed_in": "r²SCAN", "starting_structure": "a calculated one from the Alexandria database"}, "values": {"unscreened_plasma_energy_of_free_electrons_eV": 5.22, "lowest_plasmon_eV": null, "interband_onset_eV": null, "reflectance_percent": {"450 nm": 72, "550 nm": 77, "633 nm": 76, "650 nm": 76}, "permittivity_at_633_nm": {"ε1": -21, "ε2": 22}, "interband_ε2": {"0.5 eV": 37, "0.75 eV": 29, "1 eV": 49, "1.25 eV": 32, "1.5 eV": 37, "2 eV": 20, "3 eV": 4.8, "5 eV": 3.8}, "plasmonic_quality_−ε1/ε2_at_633_nm": 0.97, "colour_CIELAB": {"L*": 90, "a*": -1, "b*": 4, "C*": 4}, "sunlight_absorbed_by_an_opaque_piece_percent": 29, "daylight_through_a_10_nm_film_percent": 24, "absorption_of_a_small_sphere_in_water_um2_per_um3": {"400 to 700 nm": 21, "700 to 1350 nm": 3.6}, "mean_interband_ε2_from_800_to_2500_nm": 36}, "ground_state": {"method": "r²SCAN", "program": "dft", "energy_above_hull_meV_per_atom": 83, "magnetic_order": "none"}, "notes_on_the_results": {"notes": ["The mean ε₁ first rises through zero at 7.53 eV, but with an ε₂ of 2.1 that is too damped to count as a plasmon. With such a loss a zero counts only if its width is under a fifth of its energy, and this one's width is 5.06 eV. The mean ε has no plasmon up to 24 eV.", "Up to 8 eV, the mean ε₂ of the transitions between bands has a local peak of 49 at 1.0 eV. It is already over 1 at 0.3 eV, the lowest energy that is looked at, so no onset is given.", "Between 0.5 and 5 eV, a small sphere of it in water absorbs with its most prominent peak at 4.12 eV, where its cross-section for each volume is 97 μm² per μm³ and ε is −2.1 + 4.0i. The sphere's plasmon needs ε₁ near −3.5 and a small ε₂."]}, "run_times": {"this_property": ["r²SCAN single point with independent-particle optics (8 atoms, 432 k-points, 122 bands, k·p interpolation between the k-points): 52 s on 4 vCPUs (Intel Xeon)."]}}